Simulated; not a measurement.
{"formula": "Ag3Au4Zn2", "space_group": "C2/m", "property": "Bader charges", "method": {"name": "r²SCAN, with Bader's analysis of the density", "program": "our DFT code", "known_error": "In our tests on over 100 crystals, our DFT code's and VASP's mean charges of an element differed by 0.01 e in the median, and by about 0.3 e at most, in perchlorates, where our DFT code's match a calculation with all the electrons."}, "notes": ["A Bader charge is not an oxidation state: in a salt it's usually smaller, and in an alloy it also counts how the atoms share the space.", "Our own script averages the atoms' charges, and gives any maximum of the density on a bond between two like atoms of a non-metal or metalloid to those atoms.", "Electrons between the atoms, as in an electride, count as an atom's unless the density has a maximum there.", "The values leave out spin–orbit coupling."], "values": {"mean_charges_e": {"Ag": 0.11, "Au": -0.38, "Zn": 0.59}, "mean_basin_volumes_Å3": {"Ag": 16.0, "Au": 19.4, "Zn": 12.2}}, "structure": {"cell": {"a": 9.051, "b": 3.923, "c": 8.756, "beta": 105.19}, "sites": [["Ag", "2a", 0, 0, 0], ["Ag", "4i", 0.3366, 0, 0.4474], ["Au", "4i", 0.008, 0, 0.3242], ["Au", "4i", 0.3252, 0, 0.1145], ["Zn", "4i", 0.3289, 0, 0.7756]], "relaxed_in": "r²SCAN", "starting_structure": "a calculated one from the Alexandria database"}, "ground_state": {"method": "r²SCAN", "program": "our DFT code", "energy_above_hull_meV_per_atom": 29, "magnetic_order": "none"}, "run_times": {"this_property": ["Our DFT code, r²SCAN single point with Bader charges (9 atoms, 640 k-points): 16 s on 16 vCPUs (AMD EPYC)."]}}